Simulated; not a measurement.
{"material": "amorphous SiO₂/largely crystalline HfO₂ with an oxide layer of 75% Pb and 25% Sc", "family": "dipole layers between amorphous silica and largely crystalline hafnia", "design": {"dopant": "Sc", "codopant": "Pb", "share": 75}, "added_cations_1e14_per_cm2": {"Pb": 5.44, "Sc": 1.81}, "method": "Learned potentials made this structure. NEP89 quenched the two films, and PET-MAD relaxed them, and then, with every mass set to 25 u, melted the middle of the stack at 5000 K, held it at 3200 K for 4.5 ps, cooled it to 1400 K in 9 ps and then to 100 K, and relaxed it. r²SCAN at 500 eV (PAW, Γ point, dipole correction) then relaxed it for up to 12 steps, towards 0.12 eV/Å. Atoms tagged 0 stayed where the potentials put them, and those tagged 2 moved as one body. The undoped stacks' and crystalline oxides' values were calculated beforehand in the DFT code, with the same PAW files. A threshold shift is the vacuum step of a blank, which is the same stack with a layer of HfO₂, less this stack's.", "check_against_measurements": "This method missed its check: for six elements, differences between mean shifts were 0.32 V off, where 0.25 was allowed and predicting no change gives 0.44. That supports a large change's direction, and not its size. The other quantities are unchecked. No measured shift was compared for Pb. Measured with Sc alone, in other stacks: −0.05 V for a whole film of its oxide, with fixed charge taken out (Adachi et al., ECS Transactions 11(4), 157, 2007).", "limits": "There is no silicon channel, gate metal or fixed charge, and the layer was put at the interface by hand. The potentials have no explicit long-range electrostatics. PET-MAD's energies favour large dipoles more than r²SCAN's do, so it probably exaggerates differences between layers. The slab's free faces can set its gap. The melt's height is fixed by an assumed volume for each oxide, which the added thickness mostly repeats.", "note": "This is one small glass. Its step scatters from glass to glass by 0.6 to 1.2 V, depending on the layer, so only the mean of many is a prediction. A state's shares are as the DFT code divides it among the atoms, and another division would give other shares.", "zero_of_the_shifts": "The blank only adds HfO₂ to HfO₂, which should shift nothing, yet its vacuum step lies 0.26 ± 0.05 V from that of the stack with no layer, for an unknown cause. So the zero of these shifts is unsure by about that much, and those from the blank were mostly more negative than the measured ones.", "threshold_shift_of_all_cells_V": {"mean": -0.781, "standard_error": 0.069, "cells": 127, "mean_from_the_stack_with_no_layer": -0.507}, "r2SCAN": {"vacuum_step_hafnia_less_silica_eV": -1.569, "slab_gap_eV": 3.655, "highest_filled_state_shares": {"Si": 0.0, "O": 0.76, "Hf": 0.04, "Sc": 0.0, "Pb": 0.2}, "lowest_empty_state_shares": {"Si": 0.01, "O": 0.34, "Hf": 0.04, "Sc": 0.0, "Pb": 0.61}, "threshold_shift_V": 0.151, "largest_force_left_eV_per_angstrom": 0.148, "dopants": {"Pb": {"effective_coordination_number": 3.3, "oxygen_bond_angstrom": 2.325, "share_of_its_oxygens_on_Si": 0.44, "share_of_its_oxygens_on_Hf": 0.56}, "Sc": {"effective_coordination_number": 5.43, "oxygen_bond_angstrom": 2.09, "share_of_its_oxygens_on_Si": 0.0, "share_of_its_oxygens_on_Hf": 1.0}}, "Si_O_Si_bridges": 43, "oxygens_on_one_Si": 10, "O_O_bonds": 0}, "structure_from_the_learned_potentials": {"cell_angstrom": [10.5, 10.5, 30.0], "elements": "Si O O Si Si Si Si O O Si Si O Si O O O O O O Si O O Si O O O O Si O Si O Si O O O O O O Si O O O Si O Si O Si Si O Si O Si Si O O Si O O O O O O O Si O Si O O O O O O O O O Hf Hf Hf O O O Hf O Hf O Hf O Hf Hf Hf O O O Hf O O Hf Hf O O Hf Hf O O O Hf O O Hf O O Hf O O O O O Hf Hf O O Hf O O Hf O O Hf Hf O O O O O O O O O O O Hf O O O O Sc Pb O Pb O Pb Sc O Pb Pb O O O Pb O O", "tags": "00011000001101010111011001100101111101110100111110001101111001001010101012121222221222212211211211212121112211121121212211221222211121121121112211111111111111111", "positions_angstrom": [[0.76, 0.581, 6.19], [4.452, 4.374, 8.356], [8.65, 3.185, 7.079], [4.089, 3.545, 12.207], [9.706, 4.884, 10.823], [4.683, 7.5, 6.89], [5.706, 1.906, 6.283], [0.191, 9.733, 6.897], [2.17, 0.05, 5.538], [8.631, 1.666, 6.49], [6.247, 7.31, 10.881], [4.651, 7.515, 10.644], [9.533, 9.768, 8.04], [7.938, 4.719, 19.809], [4.379, 6.017, 6.277], [0.496, 4.302, 11.674], [1.183, 1.844, 7.116], [1.206, 0.8, 11.179], [8.306, 4.497, 11.632], [3.84, 0.152, 16.505], [5.341, 3.475, 6.018], [5.814, 10.218, 9.524], [6.946, 4.754, 12.563], [3.704, 10.429, 7.793], [3.813, 7.754, 8.246], [3.222, 10.118, 12.266], [10.077, 6.507, 10.709], [9.352, 4.511, 7.683], [2.787, 3.875, 6.38], [1.432, 4.967, 12.889], [4.206, 8.718, 5.899], [4.877, 8.339, 15.144], [10.194, 9.969, 9.496], [6.299, 6.094, 11.95], [4.34, 9.069, 16.551], [3.642, 0.423, 14.846], [7.197, 1.58, 5.74], [6.968, 8.576, 11.584], [3.278, 4.286, 9.426], [7.324, 4.935, 14.109], [8.646, 0.603, 7.733], [4.109, 3.706, 10.634], [1.56, 3.396, 7.327], [2.054, 3.38, 8.872], [3.354, 7.286, 9.718], [3.059, 4.607, 12.858], [0.832, 7.415, 11.283], [2.819, 0.93, 11.391], [2.0, 7.99, 10.289], [7.62, 7.162, 8.038], [9.89, 1.242, 5.497], [4.726, 0.668, 8.823], [2.905, 9.842, 13.832], [3.328, 2.112, 12.435], [8.622, 8.436, 8.035], [10.4, 10.295, 11.067], [7.061, 6.855, 9.538], [3.681, 1.122, 10.035], [5.682, 3.632, 12.608], [9.582, 4.357, 9.279], [0.354, 4.46, 7.048], [0.195, 8.822, 11.8], [4.675, 0.869, 5.563], [4.265, 4.461, 6.732], [9.051, 0.229, 11.83], [3.661, 10.243, 6.168], [2.768, 5.767, 9.75], [8.454, 5.859, 7.454], [1.385, 6.581, 12.562], [5.608, 1.663, 7.9], [0.328, 1.919, 16.019], [6.298, 7.531, 7.151], [2.341, 0.444, 17.097], [6.613, 1.521, 24.501], [7.0, 7.046, 19.856], [5.175, 1.52, 22.975], [6.228, 1.327, 18.741], [10.43, 5.015, 22.971], [6.287, 10.268, 22.688], [9.058, 5.014, 24.439], [3.761, 6.775, 22.495], [10.425, 1.519, 22.972], [6.994, 7.794, 17.167], [5.172, 8.521, 22.98], [3.759, 10.273, 22.492], [7.76, 10.268, 24.073], [9.019, 3.259, 22.487], [6.144, 5.176, 19.028], [7.763, 6.767, 24.073], [7.764, 3.264, 24.071], [9.581, 7.162, 18.531], [2.558, 4.85, 20.376], [3.802, 8.525, 24.453], [3.609, 6.63, 20.394], [5.078, 1.172, 16.788], [9.013, 6.769, 22.488], [3.714, 10.368, 20.448], [8.908, 10.45, 20.249], [1.361, 8.52, 24.5], [10.206, 5.067, 20.814], [2.51, 6.769, 24.077], [9.149, 3.246, 20.386], [6.296, 3.268, 22.679], [10.318, 1.486, 20.831], [6.216, 9.143, 14.655], [3.742, 3.205, 20.253], [1.046, 3.267, 22.68], [6.619, 5.016, 24.5], [1.244, 1.417, 19.093], [4.626, 8.495, 20.782], [2.505, 1.626, 20.658], [2.512, 3.267, 24.074], [5.042, 1.47, 20.804], [0.508, 8.648, 16.935], [1.039, 6.769, 22.687], [4.822, 10.284, 18.806], [1.037, 10.27, 22.686], [8.866, 6.651, 20.32], [2.508, 10.27, 24.077], [9.054, 8.519, 24.443], [7.595, 1.64, 17.273], [0.51, 10.409, 15.967], [3.803, 1.52, 24.449], [3.768, 3.266, 22.491], [6.942, 6.124, 15.703], [6.288, 6.77, 22.689], [1.366, 5.017, 24.5], [10.424, 8.52, 22.973], [5.179, 5.017, 22.976], [10.25, 2.992, 18.724], [6.846, 4.883, 17.17], [9.862, 8.563, 20.734], [9.01, 10.27, 22.486], [5.025, 5.002, 20.847], [4.706, 6.607, 18.702], [6.614, 8.518, 24.503], [1.987, 9.993, 19.573], [10.12, 0.012, 18.639], [1.361, 1.523, 24.501], [7.32, 9.882, 19.207], [8.928, 8.231, 16.849], [2.497, 2.942, 18.527], [3.807, 5.018, 24.445], [9.053, 1.514, 24.446], [1.96, 7.218, 19.526], [5.879, 8.424, 18.771], [6.637, 0.283, 11.422], [0.927, 4.481, 14.325], [1.233, 5.04, 18.639], [8.781, 6.976, 15.407], [9.053, 3.242, 16.715], [0.705, 8.589, 18.961], [9.044, 9.919, 15.653], [8.615, 8.664, 13.326], [6.787, 0.863, 15.245], [7.798, 1.763, 20.097], [1.339, 9.958, 14.239], [5.135, 6.765, 15.319], [2.181, 3.085, 15.511], [3.596, 8.423, 14.133], [5.363, 3.239, 18.924]]}, "structure_after_r2SCAN": {"cell_angstrom": [10.5, 10.5, 30.0], "elements": "Si O O Si Si Si Si O O Si Si O Si O O O O O O Si O O Si O O O O Si O Si O Si O O O O O O Si O O O Si O Si O Si Si O Si O Si Si O O Si O O O O O O O Si O Si O O O O O O O O O Hf Hf Hf O O O Hf O Hf O Hf O Hf Hf Hf O O O Hf O O Hf Hf O O Hf Hf O O O Hf O O Hf O O Hf O O O O O Hf Hf O O Hf O O Hf O O Hf Hf O O O O O O O O O O O Hf O O O O Sc Pb O Pb O Pb Sc O Pb Pb O O O Pb O O", "tags": "00011000001101010111011001100101111101110100111110001101111001001010101012121222221222212211211211212121112211121121212211221222211121121121112211111111111111111", "positions_angstrom": [[0.76, 0.581, 6.19], [4.452, 4.374, 8.356], [8.65, 3.185, 7.079], [4.188, 3.567, 12.161], [9.801, 4.882, 10.801], [4.683, 7.5, 6.89], [5.706, 1.906, 6.283], [0.191, 9.733, 6.897], [2.17, 0.05, 5.538], [8.631, 1.666, 6.49], [6.319, 7.264, 10.915], [4.723, 7.418, 10.647], [9.533, 9.768, 8.04], [9.246, 4.288, 19.495], [4.379, 6.017, 6.277], [0.617, 4.295, 11.61], [1.183, 1.844, 7.116], [1.289, 0.735, 11.236], [8.419, 4.458, 11.59], [4.537, 0.188, 16.324], [5.341, 3.475, 6.018], [5.773, 10.201, 9.549], [7.078, 4.684, 12.532], [3.704, 10.429, 7.793], [3.813, 7.754, 8.246], [3.553, 10.189, 12.16], [10.174, 6.5, 10.699], [9.352, 4.511, 7.683], [2.787, 3.875, 6.38], [1.546, 4.941, 12.835], [4.206, 8.718, 5.899], [5.693, 8.526, 14.969], [10.195, 9.981, 9.509], [6.433, 6.051, 11.984], [4.976, 9.112, 16.33], [4.259, 0.511, 14.689], [7.197, 1.58, 5.74], [7.008, 8.546, 11.615], [3.286, 4.27, 9.425], [7.556, 4.7, 14.055], [8.646, 0.603, 7.733], [4.172, 3.682, 10.592], [1.56, 3.396, 7.327], [2.054, 3.38, 8.872], [3.414, 7.255, 9.728], [3.201, 4.69, 12.772], [0.916, 7.402, 11.309], [2.894, 0.95, 11.377], [2.095, 7.985, 10.333], [7.62, 7.162, 8.038], [9.89, 1.242, 5.497], [4.726, 0.668, 8.823], [3.532, 9.834, 13.746], [3.324, 2.177, 12.432], [8.622, 8.436, 8.035], [10.458, 10.262, 11.088], [7.106, 6.84, 9.545], [3.68, 1.199, 9.992], [5.777, 3.596, 12.553], [9.582, 4.357, 9.279], [0.354, 4.46, 7.048], [0.301, 8.811, 11.811], [4.675, 0.869, 5.563], [4.265, 4.461, 6.732], [9.13, 0.165, 11.913], [3.661, 10.243, 6.168], [2.784, 5.75, 9.761], [8.454, 5.859, 7.454], [1.438, 6.561, 12.599], [5.608, 1.663, 7.9], [0.903, 1.648, 15.747], [6.298, 7.531, 7.151], [3.084, 0.402, 17.042], [7.827, 1.122, 24.464], [8.251, 6.593, 19.899], [6.389, 1.121, 22.938], [7.428, 0.94, 18.83], [11.644, 4.616, 22.934], [7.501, 9.87, 22.651], [10.272, 4.615, 24.402], [4.975, 6.376, 22.458], [11.639, 1.12, 22.935], [8.108, 7.43, 17.172], [6.387, 8.122, 22.944], [4.973, 9.874, 22.455], [8.974, 9.869, 24.036], [10.234, 2.861, 22.45], [7.345, 4.782, 19.016], [8.977, 6.369, 24.036], [8.978, 2.866, 24.034], [10.789, 6.716, 18.445], [3.752, 4.481, 20.357], [5.016, 8.126, 24.416], [4.795, 6.254, 20.356], [5.756, 1.14, 16.763], [10.227, 6.371, 22.451], [4.926, 9.959, 20.38], [10.174, 10.053, 20.212], [2.575, 8.121, 24.463], [11.395, 4.659, 20.801], [3.724, 6.371, 24.04], [10.387, 2.862, 20.326], [7.51, 2.869, 22.642], [11.543, 1.102, 20.794], [6.905, 9.563, 14.561], [4.943, 2.82, 20.254], [2.261, 2.868, 22.643], [7.833, 4.617, 24.464], [2.47, 1.056, 19.051], [5.855, 8.104, 20.761], [3.744, 1.196, 20.637], [3.726, 2.868, 24.037], [6.264, 1.044, 20.784], [1.567, 8.277, 16.82], [2.254, 6.37, 22.65], [6.093, 9.879, 18.757], [2.252, 9.872, 22.649], [10.136, 6.245, 20.254], [3.722, 9.872, 24.04], [10.268, 8.121, 24.406], [8.516, 1.391, 17.198], [1.187, 10.15, 16.077], [5.017, 1.121, 24.412], [4.982, 2.867, 22.454], [7.704, 5.884, 15.667], [7.502, 6.372, 22.652], [2.581, 4.618, 24.463], [11.638, 8.121, 22.936], [6.393, 4.618, 22.939], [11.497, 2.607, 18.669], [7.609, 4.536, 17.053], [11.108, 8.165, 20.648], [10.224, 9.871, 22.449], [6.227, 4.63, 20.821], [5.927, 6.254, 18.706], [7.828, 8.12, 24.466], [3.232, 9.61, 19.414], [11.298, -0.318, 18.527], [2.575, 1.124, 24.464], [8.554, 9.492, 19.277], [10.059, 7.605, 16.689], [3.736, 2.596, 18.577], [5.021, 4.62, 24.408], [10.267, 1.116, 24.409], [3.169, 6.848, 19.448], [7.156, 8.037, 18.873], [6.624, 0.218, 11.46], [1.136, 4.29, 14.235], [2.518, 4.606, 18.524], [9.609, 6.36, 15.293], [9.984, 3.081, 16.805], [1.915, 8.197, 18.804], [9.902, 9.366, 15.709], [8.75, 8.677, 13.358], [7.335, 1.306, 15.233], [9.033, 1.375, 20.068], [2.045, 9.747, 14.334], [6.18, 7.02, 15.121], [2.604, 2.882, 15.083], [4.492, 8.541, 13.853], [6.599, 2.845, 18.998]]}, "run_times": ["melt and quench of 2 cells with the learned potential PET-MAD, 64 runs (161 atoms): 2,574 to 8,389 s each on 4 vCPUs (AMD EPYC, Intel Xeon).", "r²SCAN relaxation, 128 runs (161 atoms): 114 to 1,259 s each on 16 vCPUs (AMD EPYC, Intel Xeon).", "HSE06 single point, 4 runs (161 atoms): 429 to 962 s each on 16 vCPUs (AMD EPYC, Intel Xeon)."]}